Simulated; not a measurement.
{"subject": "Diffusion of Os along the Σ3 (111)[1-10] symmetric tilt boundary of Mo (bcc)", "series": ["Solutes and the host's own atoms diffusing along the Σ3 (111)[1-10] symmetric tilt boundary of Mo (bcc), in which the moving element changes", "Diffusion of Os along grain boundaries of Mo (bcc), in which the boundary changes", "Diffusion of Os along the Σ3 (111)[1-10] symmetric tilt boundary of metals, in which the host changes"], "method": "Plane-wave PAW r²SCAN, at a cutoff of 540 eV, with no spin–orbit coupling, zero-point energy, tunnelling or entropy. The periodic cell has 120 sites and one defect, 8.9 Å from its images. Its size is fixed, as are the atoms at its second boundary, 13.9 Å away. The perfect crystal's cell has 128 sites, and meshes that are about as dense. A learned potential proposed the defect's forms and the hops between them, some of several atoms at once, within about 4.5 Å of the boundary. An optimiser of ours then relaxed on r²SCAN's forces the forms that might be lowest, and the forms and saddles of the lowest routes, aiming at 0.03 eV/Å, on 6 k-points and with a Gaussian smearing of 0.25 eV. Those runs had no spin. It passed by those of the host's hops that the potential, corrected by the case's DFT results, put about 0.3 eV or more under their route's top. Hops in which atoms pass from site to site in a ring round the cell were left out. Each relaxed hop was traced from end to end, in steps that move no atom by more than about 1 Å, so a short one may have no points but its ends and its top. No frequencies were calculated. Each energy is a single point on 30 k-points, with a search for lower electronic states, extrapolated from a smearing of 0.15 eV. There the program solves a few k-points and interpolates to the rest, and the search's trials take a coarser mesh. The other methods are such single points on r²SCAN's deciding structures, on 30 k-points, scaled to their own volume of Mo: PBEsol (330 eV, lengths × 0.9932) and RPBE (330 eV, lengths × 1.008). Lengths, charges and moments are r²SCAN's. A route is a chain of hops that carries Os on without end, at least partly along the named direction, and its migration barrier is its highest point over that defect's lowest form. A guest and its vacancy or extra atom travel together, within about half the cell's width, so routes on which they part are left out. Each activation energy counts from the lowest state in its own cell, so where the boundary binds the mover it can have a higher one than the crystal and still carry more. An activation energy adds the cost of forming that defect from the lowest state of Os in the same cell, with the host's atoms taken from or given to the perfect crystal.", "known_errors": "In random cases without a gap, a second search, twice as hard and on another potential, changed the easiest direction's value by 0.03 eV on average (2% of the mean value), and by over 0.1 eV in 4 of 32, and the other direction's by 0.02 eV on average (1% of the mean value), and by over 0.1 eV in 3 of 32. In tests, mostly of metals' grain boundaries, a new search in a cell of about twice the area changed the easiest direction's value by 0.15 eV on average (8% of the mean value), and by over 0.1 eV in 7 of 12, and the other direction's by 0.13 eV on average (6% of the mean value), and by over 0.1 eV in 3 of 11. One ordered boundary or interface at 0 K isn't a real one, which is more disordered and has many routes.", "lab_check": "This sort missed its lab check, of activation energies in metals. Differences between guests in one metal were off by 0.41 eV, or 148% of their measured size. Differences between metals' self-diffusion were off by 0.50 eV, or 54% of their measured size. Most guests' measurements are of the triple product, which includes segregation, and were compared with the route's top over the guest in the perfect crystal. The median of three of our higher-energy boundaries stood for a polycrystal. Each was taken in its easiest direction, though a real polycrystal needs the harder ones too.", "clean_boundary": {"method": "r²SCAN", "crystal": "bcc", "sigma": 3, "disorientation_deg": 60.0, "energy_J_m2": 2.026, "excess_volume_A": 0.26, "work_of_separation_J_m2": 4.41, "roomiest_hole_radius_A": 2.1, "roomiest_hole_radius_in_the_bulk_A": 1.76, "repeat_in_coincidence_cells": 1, "found_by": "A search of 2,861 trials on interatomic potentials, ranked by the learned PET-MAD, varied the grains' slide, the boundary's number of atoms and its repeat, at the crystal's composition. r²SCAN relaxed the lowest candidates, and this is the lowest of those that ended soundly, or the simplest that ties with it. Another form lies within 3% of its energy."}, "doubts": ["Some of these results are doubtful; see the notes after them."], "in_the_perfect_crystal": [{"defect": "Os on a site", "searched": {"PET-MAD": {"starts": 5, "forms": 1}, "r²SCAN": {"forms": 1}}, "forms": [{"form": "A", "Os": {"neighbours_A": {"Mo": [2.74, 2.74, 2.74, 2.74, 2.74, 2.74, 2.74, 2.74, 3.13, 3.13, 3.13, 3.13, 3.13, 3.13]}, "next_atom_beyond_those_A": 4.45, "Voronoi_volume_A3": 15.7, "from_the_nearest_Mo_site_A": 0.0, "Bader_charge_e": -1.23}, "over_the_lowest_form_eV": {"r²SCAN": 0.0}}], "lowest_form_over_the_lowest_state_of_Os_here_eV": {"r²SCAN": 0.0, "PBEsol": 0.0, "RPBE": 0.0}}, {"defect": "Os in place of Mo, with one Mo vacancy", "searched": {"PET-MAD": {"starts": 25, "forms": 6, "paths": 15}, "r²SCAN": {"forms": 2, "paths": 2}}, "forms": [{"form": "A", "Os": {"neighbours_A": {"Mo": [2.69, 2.71, 2.71, 2.71, 2.73, 2.73, 2.73, 3.12, 3.12, 3.12, 3.13, 3.13, 3.13]}, "next_atom_beyond_those_A": 4.44, "Voronoi_volume_A3": 16.9, "from_the_nearest_Mo_site_A": 0.01, "Bader_charge_e": -1.16}, "emptiest_Mo_site_before_it_was_emptied": {"neighbours_A": {"Mo": [2.73, 2.73, 2.73, 2.73, 2.73, 2.73, 2.73, 2.73, 3.15, 3.15, 3.15, 3.15, 3.15, 3.15]}, "next_atom_beyond_those_A": 4.46, "Voronoi_volume_A3": 15.6}, "nearest_atom_to_that_site_now_A": 2.69, "Os_to_that_A": 2.74, "over_the_lowest_form_eV": {"r²SCAN": 0.0}}, {"form": "B", "Os": {"neighbours_A": {"Mo": [2.69, 2.69, 2.69, 2.69, 2.76, 2.76, 2.77, 2.77, 3.12, 3.13, 3.13, 3.13, 3.19]}, "next_atom_beyond_those_A": 4.39, "Voronoi_volume_A3": 15.9, "from_the_nearest_Mo_site_A": 0.05, "Bader_charge_e": -1.28}, "emptiest_Mo_site_before_it_was_emptied": {"neighbours_A": {"Mo": [2.73, 2.73, 2.73, 2.73, 2.73, 2.73, 2.73, 2.73, 3.15, 3.15, 3.15, 3.15, 3.15, 3.15]}, "next_atom_beyond_those_A": 4.46, "Voronoi_volume_A3": 15.6}, "nearest_atom_to_that_site_now_A": 2.7, "Os_to_that_A": 3.1, "over_the_lowest_form_eV": {"r²SCAN": 0.09}}], "lowest_form_over_the_lowest_state_of_Os_here_eV": {"r²SCAN": 2.7, "PBEsol": 2.64, "RPBE": 2.42}, "main_hops": [{"hop": 1, "between_forms": ["A", "A"], "atoms_that_move_A": [["Os", 2.76]], "Os_at_the_top": {"neighbours_A": {"Mo": [2.65, 2.65, 2.65, 2.65, 2.65, 2.65]}, "next_atom_beyond_those_A": 3.35, "Voronoi_volume_A3": 18.9, "Bader_charge_e": -0.92}, "top_over_its_two_ends_eV": {"r²SCAN": [1.43, 1.43]}, "top_over_the_lowest_form_eV": {"r²SCAN": 1.43}}], "lowest_route_in_any_direction": {"hops_in_a_repeat": 5, "repeat_A": 2.74, "highest_hop": 1, "migration_barrier_eV": {"r²SCAN": 1.43, "PBEsol": 1.27, "RPBE": 1.2}}}, {"defect": "Os as an interstitial, or on a site beside an interstitial Mo atom", "not_calculated": "The learned potential put this defect's forms, and any routes that it found, over 1 eV above another's."}], "at_the_boundary": [{"defect": "Os on a site", "searched": {"PET-MAD": {"starts": 25, "forms": 9}, "r²SCAN": {"forms": 2}}, "forms": [{"form": "A", "Os": {"height_A": 1.33, "neighbours_A": {"Mo": [2.46, 2.52, 2.63, 2.63, 2.63, 2.82, 2.92, 2.95, 2.96, 2.97, 2.98]}, "next_atom_beyond_those_A": 4.07, "Voronoi_volume_A3": 15.1, "from_the_nearest_Mo_site_A": 0.13, "Bader_charge_e": -1.32}, "over_the_lowest_form_eV": {"r²SCAN": 0.0}}], "lowest_form_over_the_lowest_state_of_Os_here_eV": {"r²SCAN": 0.0, "PBEsol": 0.0, "RPBE": 0.0}}, {"defect": "Os in place of Mo, with one Mo vacancy", "searched": {"PET-MAD": {"starts": 261, "forms": 257, "paths": 343}, "r²SCAN": {"forms": 17, "paths": 8, "further_tops_looked_at": 20}}, "forms": [{"form": "A", "Os": {"height_A": 1.39, "neighbours_A": {"Mo": [2.45, 2.46, 2.66, 2.66, 2.71, 2.8, 2.83, 2.91, 2.94, 2.96, 3.02]}, "next_atom_beyond_those_A": 3.97, "Voronoi_volume_A3": 15.0, "from_the_nearest_Mo_site_A": 0.3, "Bader_charge_e": -1.28}, "emptiest_Mo_site_before_it_was_emptied": {"height_A": 1.21, "neighbours_A": {"Mo": [2.44, 2.57, 2.66, 2.67, 2.67, 2.73, 2.87, 2.95, 3.05, 3.05, 3.05]}, "next_atom_beyond_those_A": 3.91, "Voronoi_volume_A3": 15.4}, "nearest_atom_to_that_site_now_A": 2.15, "Os_to_that_A": 4.22, "host_atoms_well_off_their_sites": 3, "over_the_lowest_form_eV": {"r²SCAN": 0.0}}, {"form": "B", "Os": {"height_A": 1.38, "neighbours_A": {"Mo": [2.43, 2.48, 2.65, 2.66, 2.67, 2.82, 2.88, 2.93, 2.95, 2.96, 2.98]}, "next_atom_beyond_those_A": 4.07, "Voronoi_volume_A3": 15.0, "from_the_nearest_Mo_site_A": 0.24, "Bader_charge_e": -1.28}, "emptiest_Mo_site_before_it_was_emptied": {"height_A": 1.21, "neighbours_A": {"Mo": [2.44, 2.57, 2.66, 2.67, 2.67, 2.73, 2.87, 2.95, 3.05, 3.05, 3.05]}, "next_atom_beyond_those_A": 3.91, "Voronoi_volume_A3": 15.4}, "nearest_atom_to_that_site_now_A": 2.13, "Os_to_that_A": 4.39, "host_atoms_well_off_their_sites": 3, "over_the_lowest_form_eV": {"r²SCAN": 0.02}}, {"form": "C", "Os": {"height_A": 1.36, "neighbours_A": {"Mo": [2.46, 2.46, 2.65, 2.66, 2.71, 2.8, 2.82, 2.91, 2.94, 2.97, 3.01]}, "next_atom_beyond_those_A": 3.97, "Voronoi_volume_A3": 15.0, "from_the_nearest_Mo_site_A": 0.15, "Bader_charge_e": -1.28}, "emptiest_Mo_site_before_it_was_emptied": {"height_A": 1.22, "neighbours_A": {"Mo": [2.44, 2.57, 2.66, 2.67, 2.67, 2.74, 2.83, 2.96, 3.05, 3.05, 3.05]}, "next_atom_beyond_those_A": 3.89, "Voronoi_volume_A3": 15.4}, "nearest_atom_to_that_site_now_A": 2.0, "Os_to_that_A": 4.41, "over_the_lowest_form_eV": {"r²SCAN": 0.14}}, {"form": "D", "Os": {"height_A": 1.35, "neighbours_A": {"Mo": [2.53, 2.59, 2.59, 2.64, 2.65, 2.73, 2.77, 2.95]}, "next_atom_beyond_those_A": 3.23, "Voronoi_volume_A3": 16.1, "from_the_nearest_Mo_site_A": 1.08, "Bader_charge_e": -1.11}, "emptiest_Mo_site_before_it_was_emptied": {"height_A": 1.91, "neighbours_A": {"Mo": [2.66, 2.67, 2.67, 2.73, 2.74, 2.75, 2.77, 3.12, 3.18, 3.18, 3.19, 3.19, 3.31]}, "next_atom_beyond_those_A": 3.83, "Voronoi_volume_A3": 17.0}, "nearest_atom_to_that_site_now_A": 1.4, "Os_to_that_A": 1.61, "host_atoms_well_off_their_sites": 1, "over_the_lowest_form_eV": {"r²SCAN": 0.78}}, {"form": "E", "Os": {"height_A": 1.93, "neighbours_A": {"Mo": [2.64, 2.65, 2.66, 2.68, 2.75, 2.78, 2.8, 3.08, 3.13, 3.14, 3.15, 3.16, 3.29]}, "next_atom_beyond_those_A": 3.85, "Voronoi_volume_A3": 16.7, "from_the_nearest_Mo_site_A": 0.04, "Bader_charge_e": -1.06}, "emptiest_Mo_site_before_it_was_emptied": {"height_A": 1.21, "neighbours_A": {"Mo": [2.44, 2.57, 2.66, 2.67, 2.67, 2.73, 2.87, 2.95, 3.05, 3.05, 3.05]}, "next_atom_beyond_those_A": 3.91, "Voronoi_volume_A3": 15.4}, "nearest_atom_to_that_site_now_A": 1.93, "Os_to_that_A": 5.16, "over_the_lowest_form_eV": {"r²SCAN": 1.01}}], "lowest_form_over_the_lowest_state_of_Os_here_eV": {"r²SCAN": 0.88, "PBEsol": 0.84, "RPBE": 0.81}, "main_hops": [{"hop": 1, "between_forms": ["one that isn't listed", "E"], "atoms_that_move_A": [["Mo", 1.36], ["Mo", 0.91], ["Mo", 0.89]], "Mo_at_the_top": {"height_A": 1.35, "neighbours_A": {"Mo": [2.64, 2.66, 2.72, 2.74, 2.74, 2.76, 2.82, 2.95, 3.14, 3.18, 3.26, 3.37]}, "next_atom_beyond_those_A": 4.05, "Voronoi_volume_A3": 17.0, "Bader_charge_e": 0.03}, "top_over_the_lowest_form_eV": {"r²SCAN": 1.73}}, {"hop": 2, "between_forms": ["one that isn't listed", "one that isn't listed"], "atoms_that_move_A": [["Mo", 1.57], ["Mo", 1.13]], "Mo_at_the_top": {"height_A": 1.36, "neighbours_A": {"Mo": [2.58, 2.66, 2.71, 2.72, 2.73, 2.75, 2.76, 2.99], "Os": [3.06]}, "next_atom_beyond_those_A": 3.31, "Voronoi_volume_A3": 16.9, "Bader_charge_e": 0.07}, "top_over_the_lowest_form_eV": {"r²SCAN": 1.76}}, {"hop": 3, "between_forms": ["D", "E"], "atoms_that_move_A": [["Mo", 2.44], ["Mo", 2.43], ["Os", 1.59], ["Mo", 1.25]], "Os_at_the_top": {"height_A": 1.6, "neighbours_A": {"Mo": [2.65, 2.73, 2.77, 2.89, 2.91, 2.92, 2.96, 3.01, 3.06, 3.12, 3.2]}, "next_atom_beyond_those_A": 3.4, "Voronoi_volume_A3": 18.1, "Bader_charge_e": -0.95}, "top_over_its_two_ends_eV": {"r²SCAN": [1.06, 0.83]}, "top_over_the_lowest_form_eV": {"r²SCAN": 1.83}}], "lowest_route_along_[1-10]": {"hops_in_a_repeat": 12, "repeat_A": {"[1-10]": 2.23, "[11-2]": 3.86}, "highest_hop": 3, "migration_barrier_eV": {"r²SCAN": 1.83, "PBEsol": 1.62, "RPBE": 1.59}}, "lowest_route_along_[11-2]": {"hops_in_a_repeat": 12, "repeat_A": {"[1-10]": 2.23, "[11-2]": 3.86}, "highest_hop": 3, "migration_barrier_eV": {"r²SCAN": 1.83, "PBEsol": 1.62, "RPBE": 1.59}}}, {"defect": "Os as an interstitial, or on a site beside an interstitial Mo atom", "searched": {"PET-MAD": {"starts": 209, "forms": 91, "paths": 1051}, "r²SCAN": {"forms": 9, "paths": 12, "further_tops_looked_at": 3}}, "forms": [{"form": "A", "Os": {"height_A": 2.7, "neighbours_A": {"Mo": [2.34, 2.34, 2.64, 2.64, 2.65, 2.83, 2.84, 2.87, 2.88, 2.93, 2.93]}, "next_atom_beyond_those_A": 3.86, "Voronoi_volume_A3": 14.0, "from_the_nearest_Mo_site_A": 0.79, "Bader_charge_e": -1.23}, "Mo_atom_farthest_off_a_site": {"height_A": 0.37, "neighbours_A": {"Os": [2.34], "Mo": [2.5, 2.65, 2.66, 2.67, 2.78, 2.81, 2.83, 3.01, 3.02, 3.02]}, "next_atom_beyond_those_A": 3.45, "Voronoi_volume_A3": 14.6, "from_the_nearest_Mo_site_A": 1.57}, "Os_to_that_A": 2.34, "host_atoms_well_off_their_sites": 4, "over_the_lowest_form_eV": {"r²SCAN": 0.0}}, {"form": "B", "Os": {"height_A": 2.73, "neighbours_A": {"Mo": [2.68, 2.69, 2.69, 2.89, 2.89, 2.91, 2.94, 3.0, 3.01, 3.08, 3.09, 3.19, 3.21]}, "next_atom_beyond_those_A": 3.62, "Voronoi_volume_A3": 17.6, "from_the_nearest_Mo_site_A": 0.28, "Bader_charge_e": -1.03}, "Mo_atom_farthest_off_a_site": {"height_A": 0.39, "neighbours_A": {"Mo": [2.31, 2.51, 2.64, 2.67, 2.7, 2.77, 2.79, 2.88, 2.98, 3.02, 3.04]}, "next_atom_beyond_those_A": 3.4, "Voronoi_volume_A3": 14.6, "from_the_nearest_Mo_site_A": 1.55}, "Os_to_that_A": 3.67, "host_atoms_well_off_their_sites": 4, "over_the_lowest_form_eV": {"r²SCAN": 0.67}}], "lowest_form_over_the_lowest_state_of_Os_here_eV": {"r²SCAN": 0.99, "PBEsol": 1.04, "RPBE": 0.94}, "main_hops": [{"hop": 1, "between_forms": ["A", "B"], "atoms_that_move_A": [["Os", 2.48], ["Mo", 2.46]], "Os_at_the_top": {"height_A": 2.66, "neighbours_A": {"Mo": [2.49, 2.58, 2.6, 2.65, 2.68, 2.76, 2.77, 2.92, 3.05]}, "next_atom_beyond_those_A": 3.48, "Voronoi_volume_A3": 16.8, "Bader_charge_e": -1.03}, "top_over_its_two_ends_eV": {"r²SCAN": [1.39, 0.72]}, "top_over_the_lowest_form_eV": {"r²SCAN": 1.39}}, {"hop": 2, "between_forms": ["B", "A"], "atoms_that_move_A": [["Os", 2.47], ["Mo", 2.46]], "Os_at_the_top": {"height_A": 2.76, "neighbours_A": {"Mo": [2.5, 2.58, 2.62, 2.65, 2.69, 2.75, 2.77, 2.92, 3.04]}, "next_atom_beyond_those_A": 3.49, "Voronoi_volume_A3": 16.9, "Bader_charge_e": -1.02}, "top_over_its_two_ends_eV": {"r²SCAN": [0.72, 1.4]}, "top_over_the_lowest_form_eV": {"r²SCAN": 1.4}}], "lowest_route_along_[1-10]": {"hops_in_a_repeat": 2, "repeat_A": {"[1-10]": 2.23, "[11-2]": 3.86}, "highest_hop": 2, "migration_barrier_eV": {"r²SCAN": 1.4, "PBEsol": 1.4, "RPBE": 1.29}}, "lowest_route_along_[11-2]": {"hops_in_a_repeat": 2, "repeat_A": {"[1-10]": 2.23, "[11-2]": 3.86}, "highest_hop": 2, "migration_barrier_eV": {"r²SCAN": 1.4, "PBEsol": 1.4, "RPBE": 1.29}}}], "result": {"in the perfect crystal": {"carried_in_r²SCAN_by": "Os in place of Mo, with one Mo vacancy", "activation_energy_eV": {"r²SCAN": 4.14, "PBEsol": 3.91, "RPBE": 3.63}}, "along [1-10]": {"carried_in_r²SCAN_by": "Os as an interstitial, or on a site beside an interstitial Mo atom", "activation_energy_eV": {"r²SCAN": 2.38, "PBEsol": 2.44, "RPBE": 2.23}}, "along [11-2]": {"carried_in_r²SCAN_by": "Os as an interstitial, or on a site beside an interstitial Mo atom", "activation_energy_eV": {"r²SCAN": 2.38, "PBEsol": 2.44, "RPBE": 2.23}}, "segregation_energy_eV_negative_if_bound": {"r²SCAN": -1.08, "PBEsol": -1.03, "RPBE": -1.02}, "easiest_top_over_the_lowest_state_in_the_perfect_crystal_eV": {"r²SCAN": 1.3, "PBEsol": 1.41, "RPBE": 1.2}, "easiest_direction_less_the_perfect_crystal_eV": {"r²SCAN": -1.75, "PBEsol": -1.47, "RPBE": -1.4}, "agreement": "The methods agree on the sign. In r²SCAN, PBEsol and RPBE the activation energy is lower along the boundary. They span 0.35 eV, or 20% of the largest.", "with_the_segregation_energy_counted": {"about": "That difference plus the segregation energy is the change in the activation energy of the flux of Os, while it's dilute and in equilibrium with the perfect crystal. A strongly bound one soon fills its sites, and then gains less.", "easiest_direction_less_the_perfect_crystal_eV": {"r²SCAN": -2.84, "PBEsol": -2.5, "RPBE": -2.42}, "agreement": "The methods agree on the sign. In r²SCAN, PBEsol and RPBE that flux has a lower activation energy along the boundary. They span 0.42 eV, or 15% of the largest."}, "log10_rates": {"about": "The common logarithm of (kT/h) exp(−E/kT), per second, with that activation energy as E. The prefactor is assumed, and entropies and correlation are left out, so it may be off by a few powers of ten.", "at_100_C": {"easiest direction": {"r²SCAN": -19.3, "PBEsol": -20.1, "RPBE": -17.2, "spread": 2.9}, "perfect crystal": {"r²SCAN": -43.0, "PBEsol": -39.9, "RPBE": -36.1, "spread": 6.9}}, "at_400_C": {"easiest direction": {"r²SCAN": -4.7, "PBEsol": -5.1, "RPBE": -3.5, "spread": 1.6}, "perfect crystal": {"r²SCAN": -17.8, "PBEsol": -16.1, "RPBE": -14.0, "spread": 3.8}}}}, "structures": {"of": "Os as an interstitial, or on a site beside an interstitial Mo atom, at the boundary, relaxed in r²SCAN", "cell_A": [[8.9117, 0.0, 0.0], [4.4559, 7.7178, 0.0], [0.0, 0.0, 27.8113]], "boundary_at_z_A": 13.91, "symbols": "Mo Mo Mo Mo Mo Mo Mo Mo Mo Mo Mo Mo Mo Mo Mo Mo Mo Mo Mo Mo Mo Mo Mo Mo Mo Mo Mo Mo Mo Mo Mo Mo Mo Mo Mo Mo Mo Mo Mo Mo Mo Mo Mo Mo Mo Mo Mo Mo Mo Mo Mo Mo Mo Mo Mo Mo Mo Mo Mo Mo Mo Mo Mo Mo Mo Mo Mo Mo Mo Mo Mo Mo Mo Mo Mo Mo Mo Mo Mo Mo Mo Mo Mo Mo Mo Mo Mo Mo Mo Mo Mo Mo Mo Mo Mo Mo Mo Mo Mo Mo Mo Mo Mo Mo Mo Mo Mo Mo Mo Mo Mo Mo Mo Mo Mo Mo Mo Mo Mo Mo Os", "lowest_form_A": [[3.34, 1.93, 0.01], [1.06, 0.78, 1.22], [5.52, 3.34, 1.92], [5.62, 3.09, 25.91], [1.17, 0.51, 26.6], [5.57, 5.79, 0.01], [3.29, 4.64, 1.22], [7.74, 7.2, 1.92], [7.85, 6.95, 25.91], [3.4, 4.37, 26.6], [7.8, 1.93, 0.01], [5.51, 0.78, 1.22], [9.97, 3.34, 1.92], [10.08, 3.09, 25.91], [5.63, 0.51, 26.6], [10.03, 5.79, 0.01], [7.74, 4.64, 1.22], [12.2, 7.2, 1.92], [12.31, 6.95, 25.91], [7.85, 4.37, 26.6], [3.29, 2.06, 2.83], [1.06, 0.76, 3.77], [5.52, 3.34, 4.64], [3.29, 2.05, 5.55], [1.07, 0.76, 6.46], [5.52, 3.33, 7.35], [3.3, 2.03, 8.26], [1.07, 0.75, 9.16], [5.53, 3.32, 10.05], [3.3, 2.03, 10.96], [1.08, 0.73, 11.88], [5.54, 3.33, 12.76], [3.29, 2.02, 13.65], [5.54, 3.29, 15.37], [1.08, 0.71, 14.65], [3.29, 1.96, 16.59], [5.61, 3.16, 17.88], [1.16, 0.56, 18.58], [3.38, 1.84, 19.56], [5.62, 3.14, 20.48], [1.16, 0.54, 21.34], [3.38, 1.82, 22.27], [5.62, 3.11, 23.18], [1.17, 0.53, 24.05], [3.4, 1.8, 24.99], [5.52, 5.92, 2.83], [3.29, 4.62, 3.77], [7.75, 7.2, 4.64], [5.52, 5.91, 5.54], [3.3, 4.61, 6.46], [7.75, 7.18, 7.35], [5.53, 5.89, 8.25], [3.3, 4.6, 9.16], [7.75, 7.17, 10.05], [5.53, 5.88, 10.96], [3.31, 4.59, 11.89], [7.74, 7.14, 12.75], [5.54, 5.86, 13.7], [7.76, 7.13, 15.36], [3.31, 4.57, 14.65], [5.58, 5.78, 16.61], [7.82, 6.98, 17.87], [3.38, 4.41, 18.58], [5.61, 5.7, 19.52], [7.82, 6.96, 20.47], [3.39, 4.39, 21.34], [5.62, 5.67, 22.28], [7.84, 6.95, 23.18], [3.39, 4.38, 24.05], [5.63, 5.66, 25.0], [7.74, 2.06, 2.83], [5.52, 0.76, 3.77], [9.98, 3.34, 4.64], [7.75, 2.05, 5.55], [5.52, 0.76, 6.45], [9.98, 3.32, 7.36], [7.75, 2.04, 8.26], [5.53, 0.75, 9.14], [9.98, 3.31, 10.06], [7.77, 2.03, 10.96], [5.53, 0.73, 11.77], [9.99, 3.3, 12.78], [7.78, 2.02, 13.66], [10.0, 3.28, 15.37], [5.53, 0.74, 14.27], [7.86, 1.96, 16.62], [10.06, 3.14, 17.86], [5.62, 0.54, 18.95], [7.86, 1.84, 19.57], [10.07, 3.12, 20.45], [5.62, 0.53, 21.45], [7.86, 1.82, 22.27], [10.08, 3.1, 23.17], [5.62, 0.53, 24.06], [7.86, 1.8, 24.99], [9.97, 5.92, 2.83], [7.75, 4.62, 3.77], [12.2, 7.2, 4.64], [9.98, 5.9, 5.55], [7.75, 4.61, 6.46], [12.21, 7.18, 7.35], [9.98, 5.89, 8.26], [7.76, 4.6, 9.16], [12.22, 7.17, 10.05], [9.99, 5.87, 10.96], [7.76, 4.59, 11.89], [12.24, 7.14, 12.75], [9.99, 5.86, 13.66], [12.25, 7.12, 15.34], [7.78, 4.57, 14.66], [10.04, 5.71, 16.64], [12.3, 6.99, 17.86], [7.84, 4.42, 18.59], [10.07, 5.67, 19.57], [12.33, 6.96, 20.47], [7.85, 4.4, 21.34], [10.08, 5.66, 22.27], [12.32, 6.95, 23.18], [7.85, 4.38, 24.05], [10.08, 5.66, 24.99], [5.57, 0.63, 16.61]], "top_of_the_easiest_route_A": [[3.34, 1.93, 0.01], [1.06, 0.78, 1.22], [5.52, 3.34, 1.92], [5.62, 3.09, 25.91], [1.17, 0.51, 26.6], [5.57, 5.79, 0.01], [3.29, 4.64, 1.22], [7.74, 7.2, 1.92], [7.85, 6.95, 25.91], [3.4, 4.37, 26.6], [7.8, 1.93, 0.01], [5.51, 0.78, 1.22], [9.97, 3.34, 1.92], [10.08, 3.09, 25.91], [5.63, 0.51, 26.6], [10.03, 5.79, 0.01], [7.74, 4.64, 1.22], [12.2, 7.2, 1.92], [12.31, 6.95, 25.91], [7.85, 4.37, 26.6], [3.29, 2.06, 2.84], [1.06, 0.76, 3.77], [5.52, 3.33, 4.65], [3.29, 2.04, 5.55], [1.06, 0.75, 6.46], [5.52, 3.32, 7.36], [3.29, 2.03, 8.26], [1.06, 0.74, 9.16], [5.51, 3.3, 10.07], [3.29, 2.01, 10.96], [1.07, 0.73, 11.88], [5.5, 3.26, 12.75], [3.32, 2.02, 13.69], [5.57, 3.3, 15.37], [1.08, 0.71, 14.63], [3.4, 2.0, 16.61], [5.64, 3.16, 17.86], [1.18, 0.59, 18.61], [3.42, 1.85, 19.54], [5.59, 3.09, 20.48], [1.18, 0.55, 21.35], [3.39, 1.82, 22.27], [5.62, 3.09, 23.17], [1.17, 0.53, 24.06], [3.4, 1.8, 24.99], [5.51, 5.92, 2.84], [3.29, 4.62, 3.77], [7.74, 7.19, 4.64], [5.52, 5.9, 5.55], [3.29, 4.61, 6.46], [7.75, 7.18, 7.36], [5.52, 5.88, 8.26], [3.29, 4.6, 9.16], [7.75, 7.17, 10.06], [5.52, 5.88, 10.97], [3.29, 4.59, 11.88], [7.76, 7.16, 12.76], [5.5, 5.9, 13.67], [7.7, 7.24, 15.36], [3.33, 4.57, 14.6], [5.59, 5.76, 16.62], [7.81, 7.12, 17.9], [3.42, 4.42, 18.63], [5.6, 5.73, 19.56], [7.86, 6.99, 20.48], [3.39, 4.41, 21.35], [5.62, 5.68, 22.27], [7.85, 6.97, 23.18], [3.4, 4.39, 24.05], [5.63, 5.66, 24.99], [7.74, 2.06, 2.84], [5.52, 0.76, 3.77], [9.97, 3.33, 4.64], [7.74, 2.04, 5.55], [5.52, 0.75, 6.46], [9.98, 3.32, 7.36], [7.75, 2.03, 8.26], [5.52, 0.74, 9.16], [9.98, 3.3, 10.06], [7.74, 2.01, 10.96], [5.52, 0.7, 11.9], [9.99, 3.29, 12.75], [7.74, 1.98, 13.67], [10.03, 3.19, 15.32], [5.54, 0.73, 14.67], [7.84, 2.0, 16.61], [10.1, 3.09, 17.88], [5.64, 0.57, 18.55], [7.84, 1.82, 19.57], [10.1, 3.12, 20.48], [5.62, 0.52, 21.33], [7.85, 1.81, 22.28], [10.09, 3.1, 23.18], [5.63, 0.53, 24.05], [7.85, 1.8, 24.99], [9.97, 5.92, 2.84], [7.75, 4.62, 3.77], [12.2, 7.19, 4.65], [9.97, 5.9, 5.55], [7.75, 4.61, 6.46], [12.2, 7.18, 7.36], [9.98, 5.88, 8.26], [7.75, 4.6, 9.15], [12.2, 7.17, 10.07], [9.98, 5.88, 10.98], [7.75, 4.59, 11.82], [12.21, 7.15, 12.78], [9.98, 5.87, 13.78], [12.27, 7.22, 15.37], [7.68, 4.54, 14.35], [8.38, 4.93, 16.61], [12.39, 7.1, 17.88], [7.78, 4.38, 18.89], [10.08, 5.71, 19.47], [12.31, 6.98, 20.46], [7.85, 4.4, 21.42], [10.09, 5.68, 22.26], [12.31, 6.96, 23.17], [7.86, 4.39, 24.06], [10.08, 5.66, 24.99], [6.37, -2.26, 16.66]]}, "notes_on_the_results": {"doubts": ["For Os in place of Mo, with one Mo vacancy, at the boundary: its highest hop along [1-10] moves 4 atoms at once, by 7.7 Å in all, in a cell only 8.9 Å wide, so its barrier may depend on that width.", "For Os in place of Mo, with one Mo vacancy, at the boundary: its highest hop along [11-2] moves 4 atoms at once, by 7.7 Å in all, in a cell only 8.9 Å wide, so its barrier may depend on that width."]}, "run_times": ["search for forms and paths on the learned potential PET-MAD, 32 runs (119 to 129 atoms): 1 to 1,403 s each on 8 vCPUs (AMD EPYC 9755).", "search for forms and paths on the learned potential PET-MAD, 2 runs (119 to 121 atoms): 2,177 to 5,759 s each on 16 vCPUs (AMD EPYC 9755).", "force constants on the learned potential PET-MAD, from which DFT's optimiser starts, 21 runs (119 to 121 atoms): 35 to 178 s each on 8 vCPUs (AMD EPYC 9755).", "r²SCAN relaxations of forms, paths and saddles in the DFT code, 31 runs (119 to 121 atoms): 12 to 155 s each on one H100.", "r²SCAN single point, with a search for lower electronic states, in the DFT code, 18 runs (119 to 128 atoms): 33 to 57 s each on one H100.", "PBEsol stresses of the perfect crystal, for its lattice, in the DFT code (1 atoms): 5 s on 16 vCPUs (AMD EPYC).", "PBEsol single point, with a search for lower electronic states, in the DFT code, 11 runs (119 to 128 atoms): 20 to 33 s each on one H100.", "RPBE stresses of the perfect crystal, for its lattice, in the DFT code (1 atoms): 4 s on 16 vCPUs (AMD EPYC).", "RPBE single point, with a search for lower electronic states, in the DFT code, 11 runs (119 to 128 atoms): 16 to 29 s each on one H100.", "r²SCAN single point, with a search for lower electronic states, in the DFT code (120 atoms): 45 s on one H200.", "r²SCAN relaxations of forms, paths and saddles in the DFT code, 5 runs (127 to 128 atoms): 540 to 1,206 s each on 8 vCPUs (AMD EPYC 9755).", "PBEsol single point, with a search for lower electronic states, in the DFT code (128 atoms): 200 s on 16 vCPUs (AMD EPYC).", "RPBE single point, with a search for lower electronic states, in the DFT code (128 atoms): 136 s on 16 vCPUs (AMD EPYC)."]}